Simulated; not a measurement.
{"material": "K(110) on Ti-ended Ti₃AlC₂(0001) (312 MAX structure)", "family": "metal films on conducting carbides and nitrides", "design": {"metal": "K(110)", "substrate": "Ti3AlC2(0001):Ti"}, "interface": "K(110) on Ti-ended Ti₃AlC₂(0001) (312 MAX structure)", "metal_structure": "bcc", "model": "A clean film on a clean face, at 0 K. It is strained to a common cell with at least six of its atoms to a layer, and never to a smaller one or a multiple of that, even where the two lattices match, so it usually meets the face at many different sites. The work of adhesion is the work to part them, or twice the metal's surface energy if that is less. The contact angle follows from it by the Young–Dupré equation.", "method": "r²SCAN+rVV10 with PAW at 450 eV, in the DFT code. The learned potential PET-MAD searched for the face's reconstruction and the film's placing, and DFT relaxed the lowest that it found, with the ceramic's lower half held and the film's outer layers rigid. There is no dipole correction. Each material's crystal and surface energy, and an insulator's band edges, were calculated once beforehand, and aren't among this design's timed runs.", "check_against_measurements": {"summary": "The work of adhesion was compared with published wetting, mostly read at second hand (Samsonov 1980, Xiao 1996, Nicholas 1998, Frage 2002, and others). Nearly all is of liquid drops, whose works were divided by 0.78, the median ratio of the liquids' measured tensions to the calculated surface energies. Only six pairs on these crystals were scored, too few for a verdict. Changes between Ag, Cu, Co and Ni on TiN were 0.89 J/m² off, against 1.68 for predicting none. The one change of substrate was 2.7 J/m² off, against a single doubtful angle for Co on ZrN, so the least change is supported only for a change of metal. On TiN and TiC, Ag, Cu, Co and Sn came out 0.5 to 1.2 J/m² too high. Pairs that reacted in the laboratory or were disputed were left out, though some are allowed here, such as Co on TiC. The angle was not scored, and the height is unchecked. Those six are all on the rock salt structure. Two that were found later, Cu on Mo₂C and Ag on Ti₂SnC, were missed by 0.1 and 0.2 J/m². The second was calculated to wet fully, so its value is just twice silver's surface energy. The other structures are unchecked, as are films of Sb, Bi and compounds.", "properties": {"work of adhesion": {"bar": "missed, with an error in a change of 1.30 J/m² where at most 0.45 was allowed, on 4 independent changes where 8 were needed", "least_change_taken_as_resolved": "1.5 J/m²"}}}, "warnings": ["This face's ending names its highest atoms, or an ionic crystal's highest cation, which needn't make up its whole outer plane."], "work_of_adhesion_J_per_m2": 0.26, "work_to_part_J_per_m2": 1.05, "work_to_part_before_sides_relax_J_per_m2": 1.06, "work_to_part_by_PET_MAD_J_per_m2": 0.69, "given_back_as_sides_relax_J_per_m2": {"film": 0.01, "ceramic": 0.0}, "contact_angle_degrees": 0, "metal_surface_energy_J_per_m2": 0.13, "ceramic_surface_energy_mean_of_both_faces_J_per_m2": 2.29, "first_layer_above_highest_ceramic_atom_angstrom": 3.37, "first_layer_to_nearest_ceramic_atom": {"K–Ti": {"least_angstrom": 3.48, "mean_angstrom": 3.56, "film_atoms": 6, "film_atoms_near_the_least": 6, "near_means_within_angstrom": 0.35}, "K–C": {"least_angstrom": 4.46, "mean_angstrom": 4.53, "film_atoms": 6, "film_atoms_near_the_least": 6, "near_means_within_angstrom": 0.35}, "K–Al": {"least_angstrom": 10.4, "mean_angstrom": 10.43, "film_atoms": 6, "film_atoms_near_the_least": 6, "near_means_within_angstrom": 0.35}}, "in_the_top_angstrom_of_a_cell_of_the_bare_face": "1 Ti", "area_angstrom2": 121.9, "film_principal_strains": [0.0216, 0.001], "angle_as_laid_between_film_shortest_in_plane_bond_and_face_shortest_repeat_degrees": 0.0, "k_mesh": [3, 2, 1], "crystals": ["Ti₃AlC₂ is indexed in P63/mmc, with a = 3.064 Å, c = 18.600 Å, as DFT relaxed it. It started from the Materials Project's entry mp-3747, which PET-MAD relaxed first."], "structure_relaxed_by_PET_MAD": {"cell_angstrom": [[4.596, 7.96, 0.0], [-13.788, 2.653, 0.0], [0.0, 0.0, 42.06]], "elements": ["Ti", "Ti", "Ti", "Ti", "Ti", "Ti", "Ti", "Ti", "Ti", "Ti", "Ti", "Ti", "Ti", "Ti", "Ti", "C", "C", "C", "C", "C", "C", "C", "C", "C", "C", "C", "C", "C", "C", "C", "Ti", "Ti", "Ti", "Ti", "Ti", "Ti", "Ti", "Ti", "Ti", "Ti", "Ti", "Ti", "Ti", "Ti", "Ti", "C", "C", "C", "C", "C", "C", "C", "C", "C", "C", "C", "C", "C", "C", "C", "Ti", "Ti", "Ti", "Ti", "Ti", "Ti", "Ti", "Ti", "Ti", "Ti", "Ti", "Ti", "Ti", "Ti", "Ti", "Al", "Al", "Al", "Al", "Al", "Al", "Al", "Al", "Al", "Al", "Al", "Al", "Al", "Al", "Al", "Ti", "Ti", "Ti", "Ti", "Ti", "Ti", "Ti", "Ti", "Ti", "Ti", "Ti", "Ti", "Ti", "Ti", "Ti", "C", "C", "C", "C", "C", "C", "C", "C", "C", "C", "C", "C", "C", "C", "C", "Ti", "Ti", "Ti", "Ti", "Ti", "Ti", "Ti", "Ti", "Ti", "Ti", "Ti", "Ti", "Ti", "Ti", "Ti", "C", "C", "C", "C", "C", "C", "C", "C", "C", "C", "C", "C", "C", "C", "C", "Ti", "Ti", "Ti", "Ti", "Ti", "Ti", "Ti", "Ti", "Ti", "Ti", "Ti", "Ti", "Ti", "Ti", "Ti", "Al", "Al", "Al", "Al", "Al", "Al", "Al", "Al", "Al", "Al", "Al", "Al", "Al", "Al", "Al", "K", "K", "K", "K", "K", "K", "K", "K", "K", "K", "K", "K", "K", "K", "K", "K", "K", "K", "K", "K", "K", "K", "K", "K"], "positions_angstrom": [[-10.736, 6.176, 21.786], [-7.668, 6.189, 21.813], [-4.582, 6.191, 21.793], [-1.537, 6.196, 21.782], [-12.254, 3.544, 21.773], [-9.207, 3.542, 21.819], [-6.131, 3.532, 21.837], [-3.066, 3.54, 21.831], [0.008, 3.536, 21.814], [-9.194, 8.844, 21.815], [-6.123, 8.844, 21.839], [-3.064, 8.835, 21.788], [-4.613, 0.873, 21.801], [-1.524, 0.88, 21.818], [1.525, 6.191, 21.842], [-9.197, 7.073, 20.745], [-6.129, 7.073, 20.754], [-3.065, 7.073, 20.714], [-0.0, 7.071, 20.734], [-10.722, 4.418, 20.713], [-7.663, 4.417, 20.752], [-4.599, 4.416, 20.752], [-1.533, 4.417, 20.752], [1.527, 4.424, 20.738], [-7.658, 9.722, 20.746], [-9.196, 1.769, 20.75], [-6.134, 1.77, 20.738], [-3.068, 1.765, 20.761], [-0.006, 1.77, 20.731], [3.058, 7.072, 20.748], [-7.658, 7.958, 19.43], [-4.608, 7.961, 19.416], [-1.53, 7.96, 19.403], [1.534, 7.956, 19.428], [-9.186, 5.305, 19.416], [-6.132, 5.302, 19.427], [-3.066, 5.295, 19.413], [0.002, 5.303, 19.42], [3.061, 5.31, 19.425], [-10.722, 2.641, 19.418], [-7.664, 2.657, 19.424], [-4.596, 2.654, 19.428], [-1.539, 2.652, 19.428], [1.525, 2.656, 19.404], [-0.005, -0.009, 19.417], [-10.726, 6.189, 18.133], [-7.661, 6.187, 18.138], [-4.6, 6.186, 18.136], [-1.535, 6.187, 18.132], [-12.26, 3.533, 18.133], [-9.194, 3.534, 18.134], [-6.13, 3.535, 18.14], [-3.067, 3.533, 18.137], [-0.005, 3.534, 18.133], [-9.194, 8.841, 18.138], [-6.131, 8.839, 18.135], [-3.068, 8.842, 18.133], [-4.597, 0.882, 18.135], [-1.535, 0.88, 18.139], [1.53, 6.189, 18.138], [-9.195, 7.073, 17.059], [-6.132, 7.07, 17.058], [-3.069, 7.072, 17.056], [-0.002, 7.072, 17.056], [-10.727, 4.418, 17.056], [-7.662, 4.419, 17.058], [-4.601, 4.418, 17.058], [-1.535, 4.418, 17.056], [1.529, 4.42, 17.055], [-7.664, 9.725, 17.057], [-9.194, 1.766, 17.055], [-6.131, 1.768, 17.058], [-3.068, 1.765, 17.059], [-0.006, 1.764, 17.056], [3.06, 7.072, 17.058], [-7.663, 7.96, 14.767], [-4.6, 7.96, 14.766], [-1.535, 7.961, 14.767], [1.53, 7.96, 14.767], [-9.194, 5.307, 14.767], [-6.131, 5.306, 14.767], [-3.068, 5.306, 14.767], [-0.003, 5.307, 14.766], [3.062, 5.308, 14.767], [-10.726, 2.653, 14.766], [-7.662, 2.654, 14.767], [-4.599, 2.654, 14.768], [-1.536, 2.653, 14.767], [1.529, 2.653, 14.766], [-0.004, -0.001, 14.767], [-9.192, 7.076, 12.473], [-6.128, 7.076, 12.473], [-3.064, 7.076, 12.473], [0.0, 7.076, 12.473], [-10.724, 4.422, 12.473], [-7.66, 4.422, 12.473], [-4.596, 4.422, 12.473], [-1.532, 4.422, 12.473], [1.532, 4.422, 12.473], [-7.66, 9.729, 12.473], [-9.192, 1.769, 12.473], [-6.128, 1.769, 12.473], [-3.064, 1.769, 12.473], [0.0, 1.769, 12.473], [3.064, 7.076, 12.473], [-10.724, 6.191, 11.401], [-7.66, 6.191, 11.401], [-4.596, 6.191, 11.401], [-1.532, 6.191, 11.401], [-12.256, 3.538, 11.401], [-9.192, 3.538, 11.401], [-6.128, 3.538, 11.401], [-3.064, 3.538, 11.401], [-0.0, 3.538, 11.401], [-9.192, 8.845, 11.401], [-6.128, 8.845, 11.401], [-3.064, 8.845, 11.401], [-4.596, 0.884, 11.401], [-1.532, 0.884, 11.401], [1.532, 6.191, 11.401], [-7.66, 7.96, 10.104], [-4.596, 7.96, 10.104], [-1.532, 7.96, 10.104], [1.532, 7.96, 10.104], [-9.192, 5.307, 10.104], [-6.128, 5.307, 10.104], [-3.064, 5.307, 10.104], [-0.0, 5.307, 10.104], [3.064, 5.307, 10.104], [-10.724, 2.653, 10.104], [-7.66, 2.653, 10.104], [-4.596, 2.653, 10.104], [-1.532, 2.653, 10.104], [1.532, 2.653, 10.104], [-0.0, 0.0, 10.104], [-9.192, 7.076, 8.824], [-6.128, 7.076, 8.824], [-3.064, 7.076, 8.824], [-0.0, 7.076, 8.824], [-10.724, 4.422, 8.824], [-7.66, 4.422, 8.824], [-4.596, 4.422, 8.824], [-1.532, 4.422, 8.824], [1.532, 4.422, 8.824], [-7.66, 9.729, 8.824], [-9.192, 1.769, 8.824], [-6.128, 1.769, 8.824], [-3.064, 1.769, 8.824], [-0.0, 1.769, 8.824], [3.064, 7.076, 8.824], [-10.724, 6.191, 7.735], [-7.66, 6.191, 7.735], [-4.596, 6.191, 7.735], [-1.532, 6.191, 7.735], [-12.256, 3.538, 7.735], [-9.192, 3.538, 7.735], [-6.128, 3.538, 7.735], [-3.064, 3.538, 7.735], [-0.0, 3.538, 7.735], [-9.192, 8.845, 7.735], [-6.128, 8.845, 7.735], [-3.064, 8.845, 7.735], [-4.596, 0.884, 7.735], [-1.532, 0.884, 7.735], [1.532, 6.191, 7.735], [-7.66, 7.96, 5.5], [-4.596, 7.96, 5.5], [-1.532, 7.96, 5.5], [1.532, 7.96, 5.5], [-9.192, 5.307, 5.5], [-6.128, 5.307, 5.5], [-3.064, 5.307, 5.5], [-0.0, 5.307, 5.5], [3.064, 5.307, 5.5], [-10.724, 2.653, 5.5], [-7.66, 2.653, 5.5], [-4.596, 2.653, 5.5], [-1.532, 2.653, 5.5], [1.532, 2.653, 5.5], [4.596, 7.96, 5.5], [-10.177, 6.976, 25.191], [-5.698, 5.944, 25.176], [-14.807, 7.807, 25.166], [-7.927, 10.859, 25.192], [-3.431, 10.015, 25.173], [-12.503, 11.811, 25.17], [-11.434, 9.287, 29.074], [-6.834, 8.362, 29.072], [-2.257, 7.51, 29.044], [-13.716, 5.301, 29.042], [-9.143, 4.392, 29.086], [-4.527, 3.522, 29.082], [-10.217, 6.858, 32.811], [-5.621, 5.974, 32.811], [-14.812, 7.743, 32.811], [-7.919, 10.838, 32.811], [-3.323, 9.954, 32.811], [-12.515, 11.723, 32.811], [-11.366, 9.29, 36.56], [-6.77, 8.406, 36.56], [-2.174, 7.521, 36.56], [-13.664, 5.31, 36.56], [-9.068, 4.426, 36.56], [-4.472, 3.541, 36.56]]}, "structure_relaxed_by_DFT": {"cell_angstrom": [[4.596, 7.96, 0.0], [-13.788, 2.653, 0.0], [0.0, 0.0, 42.06]], "elements": ["Ti", "Ti", "Ti", "Ti", "Ti", "Ti", "Ti", "Ti", "Ti", "Ti", "Ti", "Ti", "Ti", "Ti", "Ti", "C", "C", "C", "C", "C", "C", "C", "C", "C", "C", "C", "C", "C", "C", "C", "Ti", "Ti", "Ti", "Ti", "Ti", "Ti", "Ti", "Ti", "Ti", "Ti", "Ti", "Ti", "Ti", "Ti", "Ti", "C", "C", "C", "C", "C", "C", "C", "C", "C", "C", "C", "C", "C", "C", "C", "Ti", "Ti", "Ti", "Ti", "Ti", "Ti", "Ti", "Ti", "Ti", "Ti", "Ti", "Ti", "Ti", "Ti", "Ti", "Al", "Al", "Al", "Al", "Al", "Al", "Al", "Al", "Al", "Al", "Al", "Al", "Al", "Al", "Al", "Ti", "Ti", "Ti", "Ti", "Ti", "Ti", "Ti", "Ti", "Ti", "Ti", "Ti", "Ti", "Ti", "Ti", "Ti", "C", "C", "C", "C", "C", "C", "C", "C", "C", "C", "C", "C", "C", "C", "C", "Ti", "Ti", "Ti", "Ti", "Ti", "Ti", "Ti", "Ti", "Ti", "Ti", "Ti", "Ti", "Ti", "Ti", "Ti", "C", "C", "C", "C", "C", "C", "C", "C", "C", "C", "C", "C", "C", "C", "C", "Ti", "Ti", "Ti", "Ti", "Ti", "Ti", "Ti", "Ti", "Ti", "Ti", "Ti", "Ti", "Ti", "Ti", "Ti", "Al", "Al", "Al", "Al", "Al", "Al", "Al", "Al", "Al", "Al", "Al", "Al", "Al", "Al", "Al", "K", "K", "K", "K", "K", "K", "K", "K", "K", "K", "K", "K", "K", "K", "K", "K", "K", "K", "K", "K", "K", "K", "K", "K"], "positions_angstrom": [[-10.727, 6.183, 21.74], [-7.663, 6.189, 21.766], [-4.586, 6.193, 21.747], [-1.536, 6.197, 21.746], [-12.252, 3.544, 21.736], [-9.197, 3.542, 21.767], [-6.129, 3.537, 21.77], [-3.063, 3.54, 21.768], [0.003, 3.533, 21.766], [-9.191, 8.845, 21.765], [-6.125, 8.845, 21.77], [-3.062, 8.838, 21.748], [-4.604, 0.883, 21.751], [-1.524, 0.885, 21.764], [1.529, 6.191, 21.767], [-9.191, 7.076, 20.723], [-6.128, 7.076, 20.729], [-3.063, 7.076, 20.709], [0.002, 7.075, 20.72], [-10.72, 4.421, 20.708], [-7.66, 4.421, 20.729], [-4.596, 4.42, 20.727], [-1.531, 4.42, 20.727], [1.53, 4.424, 20.724], [-7.658, 9.726, 20.725], [-9.193, 1.77, 20.728], [-6.129, 1.771, 20.72], [-3.064, 1.769, 20.729], [-0.001, 1.77, 20.717], [3.064, 7.075, 20.731], [-7.659, 7.959, 19.405], [-4.599, 7.962, 19.398], [-1.53, 7.961, 19.393], [1.534, 7.961, 19.403], [-9.188, 5.306, 19.398], [-6.128, 5.306, 19.404], [-3.063, 5.302, 19.397], [0.0, 5.305, 19.402], [3.064, 5.308, 19.402], [-10.721, 2.65, 19.399], [-7.661, 2.654, 19.402], [-4.595, 2.654, 19.403], [-1.534, 2.654, 19.404], [1.53, 2.656, 19.393], [-0.001, -0.003, 19.4], [-10.723, 6.192, 18.12], [-7.659, 6.191, 18.122], [-4.596, 6.19, 18.122], [-1.532, 6.19, 18.12], [-12.256, 3.537, 18.12], [-9.191, 3.537, 18.121], [-6.128, 3.538, 18.124], [-3.064, 3.537, 18.122], [-0.001, 3.538, 18.121], [-9.192, 8.844, 18.123], [-6.128, 8.844, 18.122], [-3.064, 8.845, 18.12], [-4.595, 0.885, 18.121], [-1.532, 0.884, 18.123], [1.532, 6.191, 18.124], [-9.191, 7.076, 17.046], [-6.128, 7.075, 17.045], [-3.065, 7.075, 17.044], [0.001, 7.075, 17.045], [-10.724, 4.421, 17.044], [-7.659, 4.421, 17.045], [-4.597, 4.422, 17.045], [-1.532, 4.421, 17.044], [1.532, 4.423, 17.044], [-7.66, 9.728, 17.045], [-9.191, 1.768, 17.044], [-6.128, 1.77, 17.045], [-3.064, 1.768, 17.046], [-0.001, 1.768, 17.045], [3.063, 7.075, 17.046], [-7.66, 7.96, 14.761], [-4.597, 7.961, 14.76], [-1.532, 7.961, 14.76], [1.532, 7.96, 14.761], [-9.192, 5.307, 14.761], [-6.128, 5.307, 14.76], [-3.065, 5.307, 14.76], [-0.0, 5.307, 14.76], [3.063, 5.308, 14.761], [-10.724, 2.653, 14.76], [-7.66, 2.654, 14.76], [-4.597, 2.654, 14.761], [-1.533, 2.653, 14.76], [1.531, 2.654, 14.76], [-0.001, -0.0, 14.761], [-9.192, 7.076, 12.473], [-6.128, 7.076, 12.473], [-3.064, 7.076, 12.473], [0.0, 7.076, 12.473], [-10.724, 4.422, 12.473], [-7.66, 4.422, 12.473], [-4.596, 4.422, 12.473], [-1.532, 4.422, 12.473], [1.532, 4.422, 12.473], [-7.66, 9.729, 12.473], [-9.192, 1.769, 12.473], [-6.128, 1.769, 12.473], [-3.064, 1.769, 12.473], [0.0, 1.769, 12.473], [3.064, 7.076, 12.473], [-10.724, 6.191, 11.401], [-7.66, 6.191, 11.401], [-4.596, 6.191, 11.401], [-1.532, 6.191, 11.401], [-12.256, 3.538, 11.401], [-9.192, 3.538, 11.401], [-6.128, 3.538, 11.401], [-3.064, 3.538, 11.401], [-0.0, 3.538, 11.401], [-9.192, 8.845, 11.401], [-6.128, 8.845, 11.401], [-3.064, 8.845, 11.401], [-4.596, 0.884, 11.401], [-1.532, 0.884, 11.401], [1.532, 6.191, 11.401], [-7.66, 7.96, 10.104], [-4.596, 7.96, 10.104], [-1.532, 7.96, 10.104], [1.532, 7.96, 10.104], [-9.192, 5.307, 10.104], [-6.128, 5.307, 10.104], [-3.064, 5.307, 10.104], [-0.0, 5.307, 10.104], [3.064, 5.307, 10.104], [-10.724, 2.653, 10.104], [-7.66, 2.653, 10.104], [-4.596, 2.653, 10.104], [-1.532, 2.653, 10.104], [1.532, 2.653, 10.104], [-0.0, 0.0, 10.104], [-9.192, 7.076, 8.824], [-6.128, 7.076, 8.824], [-3.064, 7.076, 8.824], [0.0, 7.076, 8.824], [-10.724, 4.422, 8.824], [-7.66, 4.422, 8.824], [-4.596, 4.422, 8.824], [-1.532, 4.422, 8.824], [1.532, 4.422, 8.824], [-7.66, 9.729, 8.824], [-9.192, 1.769, 8.824], [-6.128, 1.769, 8.824], [-3.064, 1.769, 8.824], [0.0, 1.769, 8.824], [3.064, 7.076, 8.824], [-10.724, 6.191, 7.735], [-7.66, 6.191, 7.735], [-4.596, 6.191, 7.735], [-1.532, 6.191, 7.735], [-12.256, 3.538, 7.735], [-9.192, 3.538, 7.735], [-6.128, 3.538, 7.735], [-3.064, 3.538, 7.735], [-0.0, 3.538, 7.735], [-9.192, 8.845, 7.735], [-6.128, 8.845, 7.735], [-3.064, 8.845, 7.735], [-4.596, 0.884, 7.735], [-1.532, 0.884, 7.735], [1.532, 6.191, 7.735], [-7.66, 7.96, 5.5], [-4.596, 7.96, 5.5], [-1.532, 7.96, 5.5], [1.532, 7.96, 5.5], [-9.192, 5.307, 5.5], [-6.128, 5.307, 5.5], [-3.064, 5.307, 5.5], [-0.0, 5.307, 5.5], [3.064, 5.307, 5.5], [-10.724, 2.653, 5.5], [-7.66, 2.653, 5.5], [-4.596, 2.653, 5.5], [-1.532, 2.653, 5.5], [1.532, 2.653, 5.5], [4.596, 7.96, 5.5], [-10.232, 6.921, 25.138], [-5.662, 5.997, 25.139], [-14.833, 7.771, 25.134], [-7.947, 10.864, 25.141], [-3.376, 9.989, 25.138], [-12.531, 11.777, 25.136], [-11.414, 9.297, 29.098], [-6.825, 8.398, 29.096], [-2.228, 7.516, 29.092], [-13.712, 5.315, 29.096], [-9.122, 4.418, 29.096], [-4.524, 3.537, 29.101], [-10.224, 6.862, 32.857], [-5.628, 5.978, 32.857], [-14.82, 7.747, 32.857], [-7.926, 10.842, 32.857], [-3.33, 9.958, 32.857], [-12.522, 11.727, 32.857], [-11.373, 9.294, 36.606], [-6.777, 8.41, 36.606], [-2.181, 7.526, 36.606], [-13.671, 5.314, 36.606], [-9.075, 4.43, 36.606], [-4.479, 3.545, 36.606]]}, "work_of_adhesion_is_capped": "The calculated work to part is larger than the metal's own work of cohesion, so the work of adhesion is the latter. The work to part is the interface's, and a margin of under about 0.1 J/m² doesn't settle which would break first.", "run_times": ["search of a film's placings with PET-MAD (204 atoms): 96 s on 16 vCPUs (Intel Xeon).", "r²SCAN+rVV10 relaxation of a slab (204 atoms): 378 s on 60 vCPUs (Intel Xeon).", "r²SCAN+rVV10 relaxation of a slab, 4 runs (24 to 180 atoms): 33 to 740 s each on 16 vCPUs (Intel Xeon)."]}